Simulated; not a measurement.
{"formula": "Ni5Ga2Sb", "space_group": "I4/mmm", "property": "magnetic moments under pressure", "method": {"name": "r²SCAN, from cells of slightly less and more volume with the shape and atoms relaxed, at 0 K", "program": "dft", "known_error": "In our tests of r²SCAN on three strongly magnetic metals, the net moment's fall with pressure was within 12% of the measured one in two of them, but three times too small in YFe₂, and in 29 crystals whose d ln m/d ln V was 1 or more, another meta-GGA found no magnetic order in half, and typically differed by a factor of two in the rest."}, "notes": ["The values leave out spin–orbit coupling."], "caution": "Some of these results are doubtful; see the notes after them.", "values": {"log_moment_slope_with_log_volume": 4.97, "hydrostatic_bulk_modulus_GPa": 177}, "structure": {"cell": {"a": 3.746, "c": 14.005}, "sites": [["Ni", "2a", 0, 0, 0], ["Ni", "8g", 0, 0.5, 0.1317], ["Ga", "4e", 0, 0, 0.2448], ["Sb", "2b", 0, 0, 0.5]], "relaxed_in": "r²SCAN", "starting_structure": "a calculated one from the Alexandria database"}, "ground_state": {"method": "r²SCAN", "program": "dft", "energy_above_hull_meV_per_atom": 93, "magnetic_order": "ferromagnetic", "kind_of_order_is_decided_in_this_method": false}, "notes_on_the_results": {"notes": ["With 2% less and more volume (steps of 0.02 in ln V), and the shape and atoms relaxed, in the same magnetic order, the pressure changes by +3.73 and −3.37 GPa, which is a bulk modulus of 177 GPa. Each 1% of volume changes a by 0.35% and c by 0.30%.", "The integral of the spin density's size, which is 0.07 μB per atom, changes by −9.98% when squeezed and by +9.91% when stretched, so d ln m/d ln V is 4.97. The net moment changes by −0.038 and +0.036 μB per formula unit.", "Its elastic constants didn't settle whether the structure is mechanically stable, and these results are for it with its symmetry kept.", "The remaining notes are on the crystal's structure and ground state.", "The magnetic order is undecided, since the lowest states are too close to rank with confidence. DFT often gives a metal weak moments that the real one lacks, so this one's may not be real."]}, "run_times": {"this_property": ["r²SCAN relaxation in a fixed cell, 7 runs (8 atoms, 1,125 k-points, spin-polarised): from 10 s (1 step) to 23 s (2 steps) on 16 vCPUs, summing to 1.7 min."]}}